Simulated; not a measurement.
{"formula": "YRu3Si2", "space_group": "P6/mmm", "property": "Bader charges", "method": {"name": "r²SCAN, with Bader's analysis of the density", "program": "our DFT code", "known_error": "In our tests on over 100 crystals, our DFT code's and VASP's mean charges of an element differed by 0.01 e in the median, and by about 0.3 e at most, in perchlorates, where our DFT code's match a calculation with all the electrons."}, "notes": ["A Bader charge is not an oxidation state: in a salt it's usually smaller, and in an alloy it also counts how the atoms share the space.", "Our own script averages the atoms' charges, and gives any maximum of the density on a bond between two like atoms of a non-metal or metalloid to those atoms.", "Electrons between the atoms, as in an electride, count as an atom's unless the density has a maximum there."], "caution": "The crystal's structure or ground state is in some doubt; see the notes after the results.", "structure": {"cell": {"a": 5.52, "c": 3.63}, "sites": [["Y", "1a", 0, 0, 0], ["Ru", "3g", 0.5, 0, 0.5], ["Si", "2c", "1/3", "2/3", 0]], "relaxed_in": "r²SCAN", "starting_structure": "a calculated one from the Materials Project"}, "values": {"mean_charges_e": {"Y": 1.82, "Ru": -0.88, "Si": 0.41}, "mean_basin_volumes_Å3": {"Y": 15.0, "Ru": 18.9, "Si": 12.0}}, "ground_state": {"method": "r²SCAN", "program": "our DFT code", "energy_above_hull_meV_per_atom": 113, "magnetic_order": "ferromagnetic", "kind_of_order_is_decided_in_this_method": false}, "notes_on_the_results": {"notes": ["The remaining notes are on the crystal's structure and ground state.", "The magnetic order is undecided, since the lowest states are too close to rank with confidence. DFT often gives a metal weak moments that the real one lacks, so this one's may not be real.", "The ground state leaves out spin–orbit coupling, which is strong on Ru, and can change or remove the moments, and with them the order and any gap."]}, "run_times": {"this_property": ["Our DFT code, r²SCAN single point with Bader charges (6 atoms, 1,134 k-points, spin-polarised): 51 s on 4 vCPUs (AMD EPYC)."]}}